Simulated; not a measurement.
{"formula": "LaMg2MnH8", "space_group": "P-3m1", "property": "electric field gradients and quadrupole couplings", "method": {"name": "r²SCAN", "program": "dft", "known_error": "In our tests on 74 crystals, 83 quadrupole couplings of various elements lay typically 10% from the measured ones, and within 25% four times in five, though small ones can be far off."}, "notes": ["The gradients are for atoms at rest. Vzz is the tensor's principal value of largest size. A coupling is the size of eQVzz/h, for the isotope's tabulated quadrupole moment Q (Stone, IAEA, INDC(NDS)-0833, 2021). A site's number counts its element's sites in the structure's order.", "Our tests had no ²H.", "The remaining notes are on the crystal's structure and ground state.", "The gap in r²SCAN is typically 20 to 30% too narrow, by our tests."], "structure": {"cell": {"a": 4.542, "c": 6.182}, "sites": [["La", "1a", 0, 0, 0], ["Mg", "2d", "1/3", "2/3", 0.3893], ["Mn", "1b", 0, 0, 0.5], ["H", "2d", "1/3", "2/3", 0.0646], ["H", "6i", 0.1642, 0.8358, 0.6572]], "relaxed_in": "r²SCAN", "starting_structure": "a calculated one from the Alexandria database"}, "values": {"sites": {"La": {"Vzz_1e21_V_per_m2": -22.5, "asymmetry": 0.0, "isotope": "139La", "quadrupole_coupling_size_MHz": 112, "highest_NQR_line_MHz": 24.0}, "Mg": {"Vzz_1e21_V_per_m2": 0.59, "asymmetry": 0.0, "isotope": "25Mg", "quadrupole_coupling_size_MHz": 2.86, "highest_NQR_line_MHz": 0.857}, "Mn": {"Vzz_1e21_V_per_m2": 0.3, "asymmetry": 0.0, "Vzz_axis": "along c", "isotope": "55Mn", "quadrupole_coupling_size_MHz": 2.41, "highest_NQR_line_MHz": 0.722}, "H1": {"Vzz_1e21_V_per_m2": 0.101, "asymmetry": 0.0, "isotope": "2H", "quadrupole_coupling_size_MHz": 0.007, "highest_NQR_line_MHz": 0.0052}, "H2": {"Vzz_1e21_V_per_m2": 0.79, "asymmetry": 0.35, "isotope": "2H", "quadrupole_coupling_size_MHz": 0.055, "highest_NQR_line_MHz": 0.046}}}, "ground_state": {"method": "r²SCAN", "program": "dft", "energy_above_hull_meV_per_atom": 0, "magnetic_order": "none"}, "notes_on_the_results": {"notes": ["By Löwdin's projections, Mn's d orbitals hold 6.45 electrons, and dxy + dx²−y² − (dxz + dyz)/2 − dz² is +0.19, with z along the axis of Vzz. These counts move charge from anions to cations, so they compare only between sites with like neighbours, and to about 0.03 electron. A positive imbalance makes Vzz more positive, but uneven p orbitals, which aren't counted, often outweigh it."]}, "run_times": {"this_property": ["r²SCAN single point with electric field gradients (12 atoms, 384 k-points): 8 s on 4 vCPUs (AMD EPYC).", "r²SCAN single point (12 atoms, 384 k-points): 9 s on 4 vCPUs (AMD EPYC).", "Together these used 68 vCPU-seconds."]}}